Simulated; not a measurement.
{"formula": "BaCu2O4", "space_group": "I4_1/a", "property": "lattice thermal conductivity", "of": {"temperature_K": 300}, "method": {"name": "the phonons' Boltzmann equation with three-phonon, four-phonon and isotope scattering, and wave-like tunnelling between branches, on forces from r²SCAN", "program": "The DFT code, phono3py 4.13 and FourPhonon 1.3, with our own scripts for the force constants", "known_error": "In our test of r²SCAN near 300 K on 44 crystals that are bonded in three dimensions, it lay typically 13% above single crystals' measured values and 50% above polycrystals', and one in ten was off by a factor of 2."}, "notes": ["The crystal is taken as perfectly ordered, and any mixing of its elements on one kind of site, as in a solid solution, would usually lower the conductivity, and greatly if their masses differ widely.", "The conductivity is a mean over directions, for the perfect lattice as it is at 0 K, whether or not that survives to this temperature.", "The force constants were fitted to the forces in 100 randomly displaced supercells, with Born charges found by perturbation theory with r²SCAN.", "The strongest bonds set the cubic forces' share, which says little of a loosely held atom.", "The carriers' medians are weighted by the heat that each mode carries, and that of the free path needn't be the product of the other two. These medians follow whichever modes still carry the heat, so more scattering can raise them.", "Branches are counted from the lowest at each wavevector.", "The phonons' mesh has 490 wavevectors, and a listed mode's share of the heat is that of all its equivalent wavevectors together. The modes nearest Γ also stand for the longer waves that the mesh misses, so their shares, and those of the lowest frequencies, depend on the mesh.", "Tunnelling between branches is in the conductivity, and is left out of the shares of the heat and of the medians.", "The grains' walls are taken to scatter every phonon. The values by axis within one grain have the bulk crystal's tunnelling.", "Wavevectors q are in the reciprocal axes of the conventional cell.", "The remaining notes are on the crystal's structure and ground state.", "In our tests on oxides and fluorides of Cu or Ag that is beyond divalent, the gap in r²SCAN was typically 45 to 65% narrower than HSE06's, which may itself be too wide."], "caution": "The crystal's structure or ground state is in some doubt; see the notes after the results.", "values": {"conductivity_W_per_m_K": 7.6, "conductivity_by_axis_W_per_m_K": {"a": 8.0, "b": 8.0, "c": 6.9}, "isotopically_pure_conductivity_W_per_m_K": 7.7, "conductivity_in_100_nm_grains_W_per_m_K": 4.9, "conductivity_by_axis_within_one_100_nm_grain_W_per_m_K": {"a": 5.0, "b": 5.0, "c": 4.6}, "frequency_below_which_heat_is_carried_in_100_nm_grains_cm-1": {"50%": 66, "90%": 204}, "percent_of_heat_by_the_lowest_three_branches_in_100_nm_grains": 62, "lattice_thermal_diffusivity_mm2_per_s": 3.1, "isochoric_heat_capacity_MJ_per_m3_K": 2.44, "heat_carriers": {"median_free_path_nm": 50, "median_speed_km_per_s": 2.6, "median_lifetime_ps": 18, "percent_of_heat_capacity_that_carries_half_the_heat": 1.0}, "frequency_below_which_heat_is_carried_cm-1": {"50%": 51, "90%": 154}, "percent_of_heat_by_frequency_cm-1": {"0 to 25": 15, "25 to 50": 32, "50 to 75": 23, "75 to 100": 11, "100 to 125": 5, "125 to 150": 3, "150 to 175": 2, "175 to 200": 2, "200 to 225": 1, "225 to 250": 1, "over 250": 5}, "percent_of_heat_by_branch": {"1": 28, "2": 23, "3": 24, "4": 5, "5": 3, "6": 3, "7 to 42": 14}, "modes_that_carry_the_most_heat": [{"branch": 1, "at": "q = (1/7, 0, 0)", "equivalent_wavevectors": 4, "frequency_cm-1": 15, "speed_km_per_s": 3.2, "lifetime_ps": 120, "percent_of_heat": 5.7}, {"branch": 3, "at": "q = (1/7, 0, 0)", "equivalent_wavevectors": 4, "frequency_cm-1": 38, "speed_km_per_s": 5.0, "lifetime_ps": 43, "percent_of_heat": 5.1}, {"branch": 3, "at": "q = (1/7, 0, 1/5)", "equivalent_wavevectors": 8, "frequency_cm-1": 56, "speed_km_per_s": 5.3, "lifetime_ps": 20, "percent_of_heat": 4.4}, {"branch": 2, "at": "q = (1/7, 0, 1/5)", "equivalent_wavevectors": 8, "frequency_cm-1": 32, "speed_km_per_s": 3.0, "lifetime_ps": 47, "percent_of_heat": 3.3}, {"branch": 1, "at": "q = (1/7, 0, 1/5)", "equivalent_wavevectors": 8, "frequency_cm-1": 22, "speed_km_per_s": 2.6, "lifetime_ps": 53, "percent_of_heat": 2.7}, {"branch": 3, "at": "q = (0, 0, 1/5)", "equivalent_wavevectors": 2, "frequency_cm-1": 48, "speed_km_per_s": 6.4, "lifetime_ps": 28, "percent_of_heat": 2.5}, {"branch": 2, "at": "q = (1/7, 1/7, 0)", "equivalent_wavevectors": 4, "frequency_cm-1": 25, "speed_km_per_s": 3.4, "lifetime_ps": 55, "percent_of_heat": 2.4}, {"branch": 1, "at": "q = (1/7, 1/7, 1/5)", "equivalent_wavevectors": 8, "frequency_cm-1": 29, "speed_km_per_s": 2.9, "lifetime_ps": 41, "percent_of_heat": 2.4}], "heat_capacity_weighted_anharmonic_linewidth_percent_of_frequency": 1.7, "cubic_forces_at_classical_thermal_displacements_percent_of_harmonic": 16, "four_phonon_percent_of_heat_carrying_phonons_scattering": 4, "tunnelling_percent_of_conductivity": 4}, "structure": {"origin_choice": 2, "cell": {"a": 6.27, "c": 9.456}, "sites": [["Ba", "4a", 0, 0.25, 0.125], ["Cu", "8d", 0, 0, 0.5], ["O", "16f", 0.1462, 0.0058, 0.6682]], "relaxed_in": "r²SCAN", "starting_structure": "a calculated one, made by putting other elements into a structure from the Materials Project or the Crystallography Open Database and relaxing it with the learned potential PET-OMat"}, "ground_state": {"method": "r²SCAN", "program": "dft", "energy_above_hull_meV_per_atom": 42, "magnetic_order": "none"}, "notes_on_the_results": {"notes": ["The conductivity would be 4% higher without four-phonon scattering, and unchanged in the relaxation-time approximation.", "Our own correction for the longest sound waves, which phono3py's mesh samples poorly, gives 14% of the conductivity.", "Tunnelling isn't calculated again for the mean values without four-phonon scattering, with one isotope of each element and in grains, but is held at 0.31 W/(m K).", "By the fitted force constants, the lowest optical mode at Γ is 111 cm⁻¹, with 45% of its kinetic energy on Ba, 41% on Cu and 14% on O; and the lowest mode of the waves that double the cell, at the zone-boundary point q = (0, 0, 1), is 57 cm⁻¹, moving the atoms mostly perpendicular to c, with 56% of its kinetic energy on Ba, 23% on O and 20% on Cu.", "A separate calculation of its harmonic spectrum, by frozen waves, found no imaginary mode at its own wavevectors.", "The remaining notes are on the crystal's structure and ground state.", "The crystal lies 42 meV per atom above another structure of this formula, one from our own calculations in space group Cmmm."]}, "run_times": {"this_property": ["Drawing of randomly displaced supercells: 2 s on 4 vCPUs (AMD EPYC).", "r²SCAN single point, 102 runs: from 9 s (42 atoms, 12 k-points) to 28 s (70 atoms, 12 k-points) on 16 vCPUs, summing to 28 min.", "r²SCAN single point, 2 runs (42 atoms, 9 k-points): 19 to 23 s each on 4 vCPUs (AMD EPYC).", "r²SCAN DFPT permittivity and Born charges with their ground state (14 atoms, 5×5×5 k-mesh, further k-points of its own for the field's response): 13 s on 16 vCPUs (AMD EPYC).", "phono3py and FourPhonon, phonon Boltzmann transport with three-phonon scattering and randomly sampled four-phonon processes, after a fit of force constants to given forces (14 atoms, 490 three-phonon q-points): 4.5 min on 16 vCPUs (Intel Xeon).", "Together these used 8.8 vCPU-hours."]}}